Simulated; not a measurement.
{"formula": "KCrGeS3", "space_group": "P2_1/m", "property": "band gap", "method": {"name": "HSE06, without phonons or spin–orbit coupling", "program": "dft", "known_error": "In our tests on 44 magnetic insulators of 3d metals, HSE06 missed the measured gap, mostly an edge of absorption, by 0.7 eV on average, and was usually too wide."}, "notes": ["The least direct gap is taken within one spin.", "HSE06's band edges were sought on its k-mesh, at points where the ground state's bands lie at or near their edges, and where its own levels pointed to a narrower gap. So a place that symmetry doesn't fix is usually taken from those bands, and is only rough.", "HSE06 can open a false gap in a magnetic chalcogenide, pnictide or intermetallic compound of V, Cr, Fe, Co or Ni that is really a metal, or make a real gap far too wide: in one of our tests three times the measured one.", "Coordinates of k are in the reciprocal axes of the conventional cell.", "The remaining notes are on the crystal's structure and ground state.", "r²SCAN can choose the wrong magnetic order, or give one to a crystal that really has none."], "caution": "The crystal's structure or ground state is in some doubt; see the notes after the results.", "structure": {"cell": {"a": 7.904, "b": 3.633, "c": 10.229, "beta": 111.22}, "sites": [["K", "2e", 0.2087, 0.25, 0.2475], ["Cr", "2e", 0.6234, 0.25, 0.1501], ["Ge", "2e", 0.144, 0.25, 0.5604], ["S", "2e", 0.1468, 0.25, 0.7869], ["S", "2e", 0.5952, 0.25, 0.9104], ["S", "2e", 0.6401, 0.25, 0.3962]], "relaxed_in": "r²SCAN", "starting_structure": "a calculated one from the Open Quantum Materials Database"}, "values": {"band_gap_eV": 1.37, "gap_type": "indirect", "valence_top_at": "near k = (0.5, 0.08, −0.5)", "conduction_bottom_at": "zone-boundary point k = (0, 0, 0.5)", "least_direct_gap_eV": 1.64, "least_direct_gap_at": "near k = (0, 0.08, 0.49)"}, "ground_state": {"method": "r²SCAN", "program": "dft", "energy_above_hull_meV_per_atom": 41, "band_gap_eV": 0.94, "magnetic_order": "ferromagnetic", "kind_of_order_is_decided_in_this_method": false}, "notes_on_the_results": {"notes": ["Both edges belong to the majority spin.", "The remaining notes are on the crystal's structure and ground state.", "The magnetic order is undecided, since the lowest states are too close to rank with confidence."]}, "run_times": {"this_property": ["HSE06 single point with band energies (12 atoms, 30 k-points, bands at 10 k-points, spin-polarised): 35 s on 16 vCPUs (Intel Xeon).", "PBEsol+U single point (12 atoms, 12 k-points, spin-polarised): 7 s on 4 vCPUs (Intel Xeon).", "HSE06 single point (12 atoms, 30 k-points, spin-polarised): 25 s on 16 vCPUs (Intel Xeon).", "Together these used 16 vCPU-minutes."]}}